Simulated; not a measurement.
{"formula": "Ag2Mn3Cl8", "space_group": "R-3m", "property": "Bader charges", "method": {"name": "r²SCAN+U (U = 1.7 eV on Mn), with Bader's analysis of the density", "program": "our DFT code", "known_error": "In our tests on over 100 crystals, our DFT code's and VASP's mean charges of an element differed by 0.01 e in the median, and by about 0.3 e at most, in perchlorates, where our DFT code's match a calculation with all the electrons."}, "notes": ["A Bader charge is not an oxidation state: in a salt it's usually smaller, and in an alloy it also counts how the atoms share the space.", "Our own script averages the atoms' charges, and gives any maximum of the density on a bond between two like atoms of a non-metal or metalloid to those atoms.", "The remaining notes are on the crystal's structure and ground state.", "In our tests on five chlorides and bromides, the gap in r²SCAN with a U was up to 1.5 eV too narrow.", "r²SCAN+U can choose the wrong magnetic order, or give one to a crystal that really has none."], "structure": {"cell": {"a": 7.419, "c": 19.314}, "sites": [["Ag", "6c", 0, 0, 0.342], ["Mn", "9d", 0.5, 0, 0.5], ["Cl", "6c", 0, 0, 0.0946], ["Cl", "18h", 0.1596, 0.8404, 0.2415]], "relaxed_in": "r²SCAN+U (U = 1.7 eV on Mn)", "starting_structure": "a calculated one, made by putting other elements into a structure from the Materials Project or the Crystallography Open Database and relaxing it with the learned potential PET-OMat"}, "values": {"mean_charges_e": {"Ag": 0.65, "Mn": 1.46, "Cl": -0.71}, "mean_basin_volumes_Å3": {"Ag": 21.5, "Mn": 11.3, "Cl": 28.2}}, "ground_state": {"method": "r²SCAN+U", "program": "our DFT code", "energy_above_hull_meV_per_atom": 10, "magnetic_order": "antiferromagnetic"}, "run_times": {"this_property": ["Our DFT code, r²SCAN+U single point with Bader charges (26 atoms, 64 k-points, spin-polarised): 27 s on 16 vCPUs (AMD EPYC)."]}}